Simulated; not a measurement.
{"formula": "MoCrRh6", "space_group": "P4/mmm", "property": "electric field gradients and quadrupole couplings", "method": {"name": "r²SCAN", "program": "our DFT code", "known_error": "In our tests on 74 crystals, none a known magnet or with a U, 83 quadrupole couplings lay typically 10% from the measured ones, but small ones can be far off, and in four salts with nearly degenerate d orbitals Fe's Mössbauer splittings were mostly 1.6 to 3 times too large."}, "notes": ["The gradients are for atoms at rest. Vzz is the tensor's principal value of largest size. A coupling is the size of eQVzz/h, for the isotope's tabulated quadrupole moment Q (Stone, IAEA, INDC(NDS)-0833, 2021). A site's number counts its element's sites in the structure's order.", "The gradients are those of the magnetic state, whose order, uneven filling of the orbitals or slight distortion can give a site a gradient or an asymmetry that the structure's symmetry forbids. Where it makes a site's atoms differ, the largest is given. An NQR line leaves out the hyperfine field of that order, which would split it.", "The remaining notes are on the crystal's structure and ground state.", "r²SCAN puts the magnetic metals Cr, Fe and Co too low in energy beside many of their compounds, so one that has been made can seem unstable, most of all where that element is among its competing phases.", "r²SCAN can give a metal moments that are too large, or that the real one lacks, and can choose the wrong order."], "caution": "Some of these results are doubtful; see the notes after them.", "values": {"sites": {"Mo": {"Vzz_1e21_V_per_m2": -1.21, "asymmetry": 0.0, "isotope": "95Mo", "quadrupole_coupling_size_MHz": 0.643, "highest_NQR_line_MHz": 0.193}, "Cr": {"Vzz_1e21_V_per_m2": 0.11, "asymmetry": 0.0, "Vzz_axis": "along c", "isotope": "53Cr", "quadrupole_coupling_size_MHz": 0.4, "highest_NQR_line_MHz": 0.2}, "Rh1": {"Vzz_1e21_V_per_m2": -1.59, "asymmetry": 0.89}, "Rh2": {"Vzz_1e21_V_per_m2": -1.77, "asymmetry": 0.14}}}, "structure": {"cell": {"a": 5.388, "c": 3.811}, "sites": [["Mo", "1a", 0, 0, 0], ["Cr", "1c", 0.5, 0.5, 0], ["Rh", "2f", 0, 0.5, 0], ["Rh", "4k", 0.2488, 0.2488, 0.5]], "relaxed_in": "r²SCAN", "starting_structure": "a calculated one from the Alexandria database"}, "ground_state": {"method": "r²SCAN", "program": "our DFT code", "energy_above_hull_meV_per_atom": 14, "magnetic_order": "ferromagnetic"}, "repeats": [{"of": "a calculation of field gradients", "report": ["Electric field gradients at Cr, by VASP in r²SCAN, for the crystal at rest. Vzz is the tensor's principal value of largest size, in 10²¹ V/m², and η its asymmetry. C_Q is the size of eQVzz/h, for ⁵³Cr, which has spin 3/2 and Q = −150 mb. Every atom is held where it was in our DFT code's calculation of the field gradients.", "Cr: Vzz = +0.056 along c and η = 0, so ⁵³Cr has C_Q = 0.202 MHz and its NQR line at 0.101 MHz. A coarser mesh of k-points changes it by 37%.", "Vzz at other sites: Mo −1.10, Rh1 −1.56, Rh2 −1.75.", "In our tests in r²SCAN, gradients of under 10²¹ V/m² differed between the two codes by 0.09 × 10²¹ or more at one site in ten.", "The number of sites follows from the structure, which the repeat holds, so it isn't checked."]}], "notes_on_the_results": {"notes": ["At Cr, a coarser mesh of k-points changes the gradient by 19%.", "By Löwdin's projections, Cr's d orbitals hold 4.90 electrons, and dxy + dx²−y² − (dxz + dyz)/2 − dz² is −0.01, with z along the axis of Vzz. These counts move charge from anions to cations, so they compare only between sites with like neighbours, and to about 0.03 electron. A positive imbalance makes Vzz more positive, but uneven p orbitals, which aren't counted, often outweigh it.", "At Mo, Rh1 and Rh2, a coarser mesh of k-points may change the gradient by up to a quarter, or by 0.04 × 10²¹ V/m² where it is small.", "Where the asymmetry is near 1, Vzz's sign and axis say little."]}, "run_times": {"this_property": ["Our DFT code, r²SCAN single point with electric field gradients, 2 runs (8 atoms, spin-polarised): 36 s (1,584 k-points) and 70 s (3,564 k-points) on 16 vCPUs (AMD EPYC).", "Our DFT code, r²SCAN single point (8 atoms, 784 k-points, spin-polarised): 86 s on 4 vCPUs (AMD EPYC).", "Together these used 34 vCPU-minutes."]}}